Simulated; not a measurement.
{"property": "migration barrier of a dopant or an impurity", "host": "Ag", "host_structure": "fcc", "guest": "Re", "defect": "Re on a site of Ag, paired with a vacancy of Ag", "definition": "The highest point of the lowest path that was found on which the guest can travel without end in at least one direction, counted from the defect's lowest form (a form is a relaxed local minimum). As for diffusion in equilibrium, the path needn't pass through that form, though a guest that starts there has to get out of it first. Only paths on which the vacancy stays within 4.2 Å of the guest's site count, so the path has any way that the vacancy needs round the guest as well as their exchange. It leaves out the energy to form the vacancy.", "method": "Plane-wave PAW DFT in our DFT code, on the host's r²SCAN lattice, with the supercell fixed and all atoms free. Forms were relaxed from many starts and joined by climbing-image elastic bands, in r²SCAN at 420 eV, in 108 sites with 2×2×2 k-points. In all it took 7 relaxations and 7 bands in r²SCAN. r²SCAN's barrier is from single points on the deciding structures, at 520 eV with 4×4×4 k-points. The moments were free, from one start in which none was reversed. There is no zero-point, thermal, spin–orbit or added dispersion term.", "known_errors": "r²SCAN missed 10 measured activation energies of solutes in Cu and Al by 0.23 eV on average (at worst 0.56 too low). No other host was checked. The search can miss a lower form or path. A second one, with other random starts and twice the effort, moved 3 of 97 barriers by over 0.1 eV. VASP, on the same structures, came within 0.02 eV of 18 r²SCAN barriers of closed-shell defects in hosts with a gap, on average, and 0.11 at worst.", "doubts": ["Some of these results are doubtful; see the notes after them."], "migration_barrier_eV": {"r2SCAN": 1.06}, "r2SCAN_barrier_is_for_travel": "in all three dimensions", "highest_hop_in_which_the_guest_moves": {"top_over_the_lowest_form_eV": {"r2SCAN": 1.06}, "top_over_its_own_lower_end_in_r2SCAN_as_relaxed_eV": 0.9}, "diffusion_by_thermal_vacancies": {"about": "The activation energy is the formation energy, less the binding (positive if they attract), plus the migration barrier, all in r²SCAN.", "r2SCAN_vacancy_formation_eV": 0.86, "r2SCAN_binding_of_the_lowest_pair_eV": 0.02, "r2SCAN_activation_energy_eV": 1.9}, "directions": {"about": "These are r²SCAN's as relaxed, and those by extent count from form A. Directions and planes are in the conventional cell, and stand for their equivalents, which together may span more dimensions than one path does. All but the lowest had a lighter search, and so are upper bounds.", "r2SCAN_barriers_by_extent_of_travel_eV": {"in all three dimensions": 1.06}}, "path": {"about": "Structures and energies here are r²SCAN's as relaxed, before the final single points, and energies count from form A. A letter stands for all of a form's copies by symmetry, and a hop may be taken either way. Up to five of the lowest forms are listed, with those on the path. Other atoms than those named may lie well off their sites.", "forms": {"A": {"r2SCAN_energy_eV": 0.0, "is": "Re on a site of Ag, with a site of Ag empty 4.1 Å from its own. Nearest to the guest are 12 Ag at 2.87 to 2.89 Å."}, "B": {"r2SCAN_energy_eV": 0.15, "is": "Re on a site of Ag, with a site of Ag empty 2.9 Å from its own. Nearest to the guest are 11 Ag at 2.85 to 2.90 Å."}}, "hops": [{"hop": 1, "between": ["B", "A"], "largest_moves": "Ag by 2.8 Å", "r2SCAN_energies_along_it_eV": [0.15, 0.26, 0.5, 0.68, 0.6, 0.4, 0.12, 0.0]}, {"hop": 2, "between": ["B", "B"], "largest_moves": "Re by 2.9 Å", "r2SCAN_energies_along_it_eV": [0.15, 0.3, 0.86, 1.06, 1.02, 0.59, 0.3, 0.15], "is_the_highest": true}], "a_sequence_of_hops_that_repeats": [1, 2, 1], "at_the_highest_saddle": "Nearest to the guest are 4 Ag at 2.69 Å and 4 Ag at 3.07 Å."}, "r2SCAN_as_relaxed_by_sites_in_the_supercell_eV": {"108": 1.06}, "structures": {"about": "The cells are the host's r²SCAN ones. The atoms are those within 4.5 Å of the guest, in Å from it, as r²SCAN relaxed them. The saddle needn't lie beside the lowest form.", "space_group": "Fm-3m (225)", "conventional_cell_ang": [[4.104, 0.0, 0.0], [0.0, 4.104, 0.0], [0.0, 0.0, 4.104]], "supercell_ang": [[0.0, -12.311, 0.0], [-12.311, 0.0, 0.0], [0.0, 0.0, -12.311]], "lowest_form": ["Re 0.00 0.00 0.00", "Ag -2.05 0.00 2.01", "Ag -2.05 2.01 0.00", "Ag -2.05 -2.01 0.00", "Ag -2.05 0.00 -2.01", "Ag 0.00 -2.03 2.03", "Ag 0.00 2.03 2.03", "Ag 0.00 -2.03 -2.03", "Ag 0.00 2.03 -2.03", "Ag 2.05 -2.04 0.00", "Ag 2.05 0.00 2.03", "Ag 2.05 2.04 0.00", "Ag 2.05 0.00 -2.04", "Ag 0.01 0.00 4.12", "Ag 0.01 4.12 0.00", "Ag 0.01 -4.12 0.00", "Ag 0.01 0.00 -4.12", "Ag 4.14 0.00 0.00"], "highest_saddle": ["Re 0.00 0.00 0.00", "Ag 1.05 1.05 2.24", "Ag -1.05 -1.05 -2.24", "Ag -1.05 -1.05 2.24", "Ag 1.05 1.05 -2.24", "Ag 0.93 2.93 0.00", "Ag 2.93 0.93 0.00", "Ag -0.93 -2.93 0.00", "Ag -2.93 -0.93 0.00", "Ag 3.03 -1.02 2.05", "Ag 3.03 -1.02 -2.05", "Ag -1.02 3.03 2.05", "Ag -1.02 3.03 -2.05", "Ag 1.02 -3.03 2.05", "Ag -3.03 1.02 2.05", "Ag 1.02 -3.03 -2.05", "Ag -3.03 1.02 -2.05", "Ag 3.03 -3.03 0.00", "Ag -3.03 3.03 0.00", "Ag 1.05 -1.05 4.18", "Ag -1.05 1.05 4.18", "Ag 1.05 -1.05 -4.18", "Ag -1.05 1.05 -4.18"]}, "notes_on_the_results": {"doubts": ["The lowest form has the vacancy as far from the guest as the definition allows, so they may repel, and be kept together only by the definition. r²SCAN's barrier counts from a separation of 4.1 Å, and leaves out any work to bring the vacancy there."]}, "warnings_in_any_run_including_those_set_aside": {"cutoff_below_recommended": "The cutoff of 420 eV is below the recommended 500 eV."}, "run_times": ["a stretch of the search, which is many r²SCAN relaxations and elastic bands, in our DFT code, 2 runs (107 atoms): 2,492 to 7,188 s each on 32 vCPUs (Intel Xeon).", "r²SCAN single point, at the higher cutoff and on the finer mesh, in our DFT code, 3 runs (107 atoms): 592 to 807 s each on 32 vCPUs (AMD EPYC).", "r²SCAN relaxation and single point of a cell without the pair, in our DFT code, 2 runs (107 to 108 atoms): 594 to 624 s each on 16 vCPUs (AMD EPYC).", "r²SCAN relaxation and single point of a cell without the pair, in our DFT code (108 atoms): 763 s on 32 vCPUs (AMD EPYC)."]}